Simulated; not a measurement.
{"formula": "Y8RuPd2", "space_group": "C2/m", "property": "relaxed structure and formation energy", "method": {"name": "r²SCAN", "program": "dft", "known_error": "On alloys and other crystals with few anions or none in our tests, it missed measured formation enthalpies by 0.05 eV per atom and volumes by 1.5% on average. Its competing phases and elements may have used any of our builds. Put on one zero, their energies agreed within 0.13 meV per atom in nine of ten, but about one magnetic run in fifty ended in another state."}, "notes": ["A learned potential took the relaxation's first steps, and DFT finished it. No distortion of lower symmetry was looked for, except any that an order of spins or orbitals brings, so the crystal may be unstable against one.", "The hull is built from a list of measured and predicted phases of these elements, in the same method. Most of those were relaxed by a learned potential and then loosely by DFT, which in a few left the potential's cell as it was.", "In our tests the cohesive energies of 22 transition metals missed by 0.4 eV per atom on average, and a compound carries its elements' errors in proportion.", "The states at the Fermi level are averaged over about 0.1 eV.", "A label such as Y1 counts that element's sites, in the structure's order.", "The formation energy is relative to hcp Y (ferromagnetic in r²SCAN, unlike the real metal; the moments lower that metal by about 40 meV per Y atom), hcp Ru and fcc Pd (ferromagnetic in r²SCAN, unlike the real metal; the moments lower that metal by about 10 meV per Pd atom).", "Our list of phases has no other structure of this formula, so none was compared."], "caution": "Some of these results are doubtful; see the notes after them.", "values": {"formation_energy_eV_per_atom": -0.402, "energy_above_hull_meV_per_atom": 51, "cohesive_energy_eV_per_atom": 4.72, "band_gap_eV": 0.0, "states_at_fermi_level_per_eV_per_atom": 0.95, "unenhanced_sommerfeld_coefficient_mJ_per_K2_per_mol_of_atoms": 2.23, "density_g_per_cm3": 5.93, "volume_Å3_per_atom": 26.1, "magnetic_order": "ferromagnetic", "kind_of_order_is_decided_in_this_method": true, "net_moment_μB_per_formula_unit": 0.5, "dimensions_of_bonding": 3, "is_polar": false, "nearest_neighbours_Å": {"Y–Pd": 2.77, "Y–Ru": 2.9}, "neighbours": {"Y1": "1 Ru at 2.93 Å, 2 Pd at 3.36 Å and 10 Y at 3.41 to 3.83 Å", "Y2": "3 Pd (1 at 2.81 and 2 at 3.18 Å), 1 Ru at 2.90 Å and 7 Y at 3.40 to 3.73 Å", "Y3": "3 Pd (1 at 2.77 and 2 at 3.23 Å) and 8 Y at 3.40 to 3.66 Å", "Y4": "1 Pd at 2.89 Å, 2 Ru at 3.05 Å and 5 Y (1 at 3.30 and 4 at 3.41 Å)", "Ru": "8 Y (2 at 2.90, 2 at 2.93 and 4 at 3.05 Å) [cube]", "Pd": "9 Y at 2.77 to 3.36 Å"}, "lowest_mixture_of_other_formulas": [{"formula": "Y3Pd", "space_group": "Pnma", "share_of_atoms": 0.545, "formation_energy_eV_per_atom": -0.481, "structure_is_from": "the Materials Project"}, {"formula": "Y3Ru", "space_group": "Pnma", "share_of_atoms": 0.364, "formation_energy_eV_per_atom": -0.293, "structure_is_from": "the Materials Project"}, {"formula": "YPd", "space_group": "Cmcm", "share_of_atoms": 0.091, "formation_energy_eV_per_atom": -0.921, "structure_is_from": "the Materials Project"}], "energy_above_that_mixture_meV_per_atom": 51}, "structure": {"cell": {"a": 17.243, "b": 5.133, "c": 6.756, "beta": 106.19}, "sites": [["Y", "4i", 0.0897, 0, 0.4368], ["Y", "4i", 0.1643, 0, 0.9697], ["Y", "4i", 0.2995, 0, 0.6858], ["Y", "4i", 0.4668, 0, 0.2064], ["Ru", "2a", 0, 0, 0], ["Pd", "4i", 0.3104, 0, 0.2841]], "relaxed_in": "r²SCAN", "before_relaxation": {"source": "a calculated one from the Alexandria database", "space_group": "C2/m", "cell": {"a": 17.298, "b": 5.112, "c": 6.799, "beta": 106.46}, "sites": [["Y", "4i", 0.0904, 0, 0.4378], ["Y", "4i", 0.1644, 0, 0.9693], ["Y", "4i", 0.2996, 0, 0.6865], ["Y", "4i", 0.468, 0, 0.2065], ["Ru", "2a", 0, 0, 0], ["Pd", "4i", 0.3119, 0, 0.2852]]}}, "notes_on_the_results": {"notes": ["DFT often gives a metal weak moments that the real one lacks, so this one's may not be real."]}, "run_times": {"relaxation_and_ground_state": ["The learned potential PET-MAD, first guess at the structure, which DFT may not use (11 atoms): 15 s on 4 vCPUs (AMD EPYC).", "r²SCAN single point (11 atoms, 36 k-points, spin-polarised): 23 s on 4 vCPUs (AMD EPYC).", "r²SCAN single point, 13 runs (11 atoms): from 8 s (200 k-points, light settings) to 35 s (360 k-points, spin-polarised) on 16 vCPUs (AMD EPYC), summing to 4.1 min.", "r²SCAN relaxation, 2 runs (11 atoms, 6 steps): 30 s (360 k-points) and 36 s (144 k-points, spin-polarised) on 16 vCPUs (AMD EPYC).", "r²SCAN single point with band energies (11 atoms, 360 k-points, bands at 233 k-points, spin-polarised): 71 s on 16 vCPUs (AMD EPYC).", "Together these used 1.8 vCPU-hours."]}}